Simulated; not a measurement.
{"formula": "GdY3O6", "space_group": "C2", "property": "lattice thermal conductivity", "of": {"temperature_K": 300}, "method": {"name": "the phonons' Boltzmann equation with three-phonon, four-phonon and isotope scattering but none by spins, and wave-like tunnelling between branches, on forces from r²SCAN", "program": "The DFT code, phono3py 4.13 and FourPhonon 1.3, with our own scripts for the force constants", "known_error": "In our test of r²SCAN near 300 K on 44 crystals that are bonded in three dimensions, it lay typically 13% above single crystals' measured values and 50% above polycrystals', and one in ten was off by a factor of 2. None of those was a metal or a magnet, or held hydrogen."}, "notes": ["Gd and Y are ordered here on sites with like surroundings, over which a real sample may mix them at random. The conductivity is the ordered model's. Scattering by disorder is left out, so the disordered alloy's may be several times lower, above all where it mixes unlike masses.", "The conductivity is a mean over directions, for the perfect lattice as it is at 0 K, whether or not that survives to this temperature.", "The force constants were fitted to the forces in 142 randomly displaced supercells, with Born charges found by perturbation theory with PBEsol, on the crystal as relaxed in that.", "The forces are those of the ferrimagnetic state that was calculated, at 0 K. Heat that the spins carry is left out, and so is their scattering of phonons. That scattering would lower the lattice's part, above all where the spins are disordered. In our test at 300 K, MnF₂, MnO and MnTe, and NiO and Fe₂O₃ with a U, came out at 0.7 to 1.4 times their measured conductivities, but Cr₂O₃ at 3.4 times.", "The strongest bonds set the cubic forces' share, which says little of a loosely held atom.", "The carriers' medians are weighted by the heat that each mode carries, and that of the free path needn't be the product of the other two. These medians follow whichever modes still carry the heat, so more scattering can raise them.", "Branches are counted from the lowest at each wavevector.", "The phonons' mesh has 150 wavevectors, and a listed mode's share of the heat is that of all its equivalent wavevectors together. The modes nearest Γ also stand for the longer waves that the mesh misses, so their shares, and those of the lowest frequencies, depend on the mesh.", "Tunnelling between branches is in the conductivity, and is left out of the shares of the heat and of the medians.", "An element's sites are numbered in the order in which the structure lists them.", "The heat capacity and the diffusivity too are the vibrations' alone.", "Wavevectors q are in the reciprocal axes of the conventional cell.", "The remaining notes are on the crystal's structure and ground state.", "The gap in r²SCAN is typically 20 to 30% too narrow, by our tests.", "r²SCAN can choose the wrong magnetic order, or give one to a crystal that really has none."], "caution": "The crystal's structure or ground state is in some doubt; see the notes after the results.", "structure": {"cell": {"a": 15.073, "b": 10.658, "c": 10.653, "beta": 134.97}, "sites": [["Gd", "2a", 0, 0, 0], ["Gd", "2a", 0, 0.4985, 0], ["Gd", "4c", 0.0322, 0.7174, 0.7814], ["Y", "2b", 0, 0.4344, 0.5], ["Y", "2b", 0, 0.9358, 0.5], ["Y", "4c", 0.0329, 0.2174, 0.2837], ["Y", "4c", 0.2478, 0.2166, 0.7483], ["Y", "4c", 0.2498, 0.218, 0.2498], ["Y", "4c", 0.2496, 0.4673, 0.9665], ["Y", "4c", 0.2496, 0.9673, 0.5318], ["O", "4c", 0.1084, 0.0876, 0.5098], ["O", "4c", 0.1103, 0.3457, 0.2104], ["O", "4c", 0.1109, 0.5866, 0.707], ["O", "4c", 0.1127, 0.8467, 0.0149], ["O", "4c", 0.1189, 0.3163, 0.7594], ["O", "4c", 0.1211, 0.1202, 0.9787], ["O", "4c", 0.121, 0.8177, 0.4821], ["O", "4c", 0.1232, 0.6188, 0.264], ["O", "4c", 0.1518, 0.3579, 0.5221], ["O", "4c", 0.1528, 0.0782, 0.2837], ["O", "4c", 0.1523, 0.8598, 0.7815], ["O", "4c", 0.1534, 0.5764, 0.0231]], "relaxed_in": "r²SCAN", "starting_structure": "a guess, made by putting other elements into another crystal's structure, and relaxing or resizing it with learned potentials"}, "values": {"conductivity_W_per_m_K": 9.8, "conductivity_by_axis_W_per_m_K": {"a": 9.4, "b": 9.9, "c": 9.7}, "principal_conductivities_W_per_m_K": [9.4, 9.9, 10], "isotopically_pure_conductivity_W_per_m_K": 9.9, "conductivity_in_100_nm_grains_W_per_m_K": 4.6, "conductivity_by_axis_within_one_100_nm_grain_W_per_m_K": {"a": 4.4, "b": 4.6, "c": 4.5}, "frequency_below_which_heat_is_carried_in_100_nm_grains_cm-1": {"50%": 68, "90%": 158}, "percent_of_heat_by_the_lowest_three_branches_in_100_nm_grains": 65, "lattice_thermal_diffusivity_mm2_per_s": 4.4, "isochoric_heat_capacity_MJ_per_m3_K": 2.23, "heat_carriers": {"median_free_path_nm": 140, "median_speed_km_per_s": 3.1, "median_lifetime_ps": 35, "percent_of_heat_capacity_that_carries_half_the_heat": 0.42}, "frequency_below_which_heat_is_carried_cm-1": {"50%": 55, "90%": 98}, "percent_of_heat_by_frequency_cm-1": {"0 to 40": 31, "40 to 60": 25, "60 to 80": 25, "80 to 100": 9, "100 to 120": 3, "120 to 140": 2, "140 to 160": 1, "over 160": 4}, "percent_of_heat_by_branch": {"1": 30, "2": 26, "3": 27, "4": 3, "5": 2, "6": 1, "7 to 120": 11}, "modes_that_carry_the_most_heat": [{"branch": 3, "at": "q = (0, 1/5, 0)", "equivalent_wavevectors": 2, "frequency_cm-1": 39, "speed_km_per_s": 6.1, "lifetime_ps": 90, "percent_of_heat": 4.6}, {"branch": 3, "at": "q = (1/3, 0, −1/5)", "equivalent_wavevectors": 2, "frequency_cm-1": 47, "speed_km_per_s": 6.1, "lifetime_ps": 49, "percent_of_heat": 3.3}, {"branch": 3, "at": "q = (1/3, 1/5, −1/5)", "equivalent_wavevectors": 4, "frequency_cm-1": 62, "speed_km_per_s": 6.1, "lifetime_ps": 28, "percent_of_heat": 3.0}, {"branch": 3, "at": "q = (0, 0, 1/5)", "equivalent_wavevectors": 2, "frequency_cm-1": 56, "speed_km_per_s": 6.0, "lifetime_ps": 37, "percent_of_heat": 2.9}, {"branch": 3, "at": "q = (0, 1/5, 1/5)", "equivalent_wavevectors": 4, "frequency_cm-1": 69, "speed_km_per_s": 6.0, "lifetime_ps": 24, "percent_of_heat": 2.9}, {"branch": 3, "at": "q = (1/3, 0, 0)", "equivalent_wavevectors": 2, "frequency_cm-1": 63, "speed_km_per_s": 5.9, "lifetime_ps": 43, "percent_of_heat": 2.8}, {"branch": 1, "at": "q = (1/3, 0, −1/5)", "equivalent_wavevectors": 2, "frequency_cm-1": 23, "speed_km_per_s": 3.1, "lifetime_ps": 160, "percent_of_heat": 2.7}, {"branch": 1, "at": "q = (1/3, 1/5, −1/5)", "equivalent_wavevectors": 4, "frequency_cm-1": 31, "speed_km_per_s": 3.0, "lifetime_ps": 94, "percent_of_heat": 2.6}], "heat_capacity_weighted_anharmonic_linewidth_percent_of_frequency": 1.4, "cubic_forces_at_classical_thermal_displacements_percent_of_harmonic": 14, "four_phonon_percent_of_heat_carrying_phonons_scattering": 2, "tunnelling_percent_of_conductivity": 6}, "ground_state": {"method": "r²SCAN", "program": "dft", "energy_above_hull_meV_per_atom": 1, "magnetic_order": "ferrimagnetic", "kind_of_order_is_decided_in_this_method": false}, "notes_on_the_results": {"notes": ["The direction of the lowest principal value lies 8° from a.", "The conductivity would be 2% higher without four-phonon scattering, and unchanged in the relaxation-time approximation.", "Our own correction for the longest sound waves, which phono3py's mesh samples poorly, gives 19% of the conductivity.", "The grains' walls are taken to scatter every phonon. The conductivity in grains includes 0.59 W/(m K) of tunnelling, which was calculated again with the walls' scattering added to the modes' widths. The values by axis within one grain include tunnelling.", "Tunnelling isn't calculated again for the mean values without four-phonon scattering and with one isotope of each element, but is held at 0.58 W/(m K).", "By the fitted force constants, the lowest optical mode at Γ is 98 cm⁻¹, with 76% of its kinetic energy on Gd (48% on Gd3 and 15% on Gd2) and 18% on Y (15% on Y5); and the lowest mode of the waves that double the cell, at q = (0, 0, 1/2), is 62 cm⁻¹, moving the atoms mostly along a, with 49% of its kinetic energy on Gd (20% on Gd3 and 15% on Gd2), 37% on Y (15% on Y6) and 13% on O. A mode can be low because its atoms are heavy, so these shares needn't show which atom is held most loosely.", "A separate calculation of its harmonic spectrum, by frozen waves, found no imaginary mode at its own wavevectors.", "The remaining notes are on the crystal's structure and ground state.", "The magnetic order is undecided, since the lowest states are too close to rank with confidence. Its opposed Gd moments are equal, as in an antiferromagnet, and it counts as ferrimagnetic only because no symmetry relates their sites."]}, "run_times": {"this_property": ["Drawing of randomly displaced supercells: 9 s on 4 vCPUs (AMD EPYC).", "r²SCAN single point, 146 runs (spin-polarised): from 30 s (120 atoms, 2 k-points) to 3.5 min (200 atoms, 4 k-points) on 16 vCPUs (AMD EPYC), summing to 3.4 h.", "PBEsol single point, 2 runs (40 atoms, spin-polarised): 26 s (24 k-points) and 62 s (4×4×4 k-mesh) on 16 vCPUs (AMD EPYC).", "PBEsol relaxation (40 atoms, 24 k-points, spin-polarised, 6 steps): 54 s on 16 vCPUs (AMD EPYC).", "PBEsol single point with band energies, 2 runs (40 atoms, 4×4×4 k-mesh, spin-polarised): 1.7 min (bands at 30 k-points) and 2.3 min (bands at 69 k-points) on 16 vCPUs (AMD EPYC).", "PBEsol DFPT permittivity and Born charges with their ground state (40 atoms, 24 k-points, further k-points of its own for the field's response, spin-polarised): 2.4 min on 16 vCPUs (AMD EPYC).", "phono3py and FourPhonon, phonon Boltzmann transport with three-phonon scattering and randomly sampled four-phonon processes, after a fit of force constants to given forces (40 atoms, 150 three-phonon q-points): 88 min on 16 vCPUs (AMD EPYC).", "Together these used 80 vCPU-hours."]}}